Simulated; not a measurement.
{"material": "Zn(0001) on SrMoO₄(112) (scheelite structure)", "family": "metal films on oxides and halides", "design": {"metal": "Zn(0001)", "substrate": "SrMoO4(112)"}, "interface": "Zn(0001) on SrMoO₄(112) (scheelite structure)", "metal_structure": "hcp", "model": "A clean film on a clean face, at 0 K. It is strained to a common cell with at least six of its atoms to a layer, and never to a smaller one or a multiple of that, even where the two lattices match, so it usually meets the face at many different sites. The work of adhesion is the work to part them, or twice the metal's surface energy if that is less. The contact angle follows from it by the Young–Dupré equation.", "method": "r²SCAN+rVV10 with PAW at 450 eV, in the DFT code. The learned potential PET-MAD searched for the face's reconstruction and the film's placing, and DFT relaxed the lowest that it found, with the ceramic's lower half held and the film's outer layers rigid. There is no dipole correction. Each material's crystal and surface energy, and an insulator's band edges, were calculated once beforehand, and aren't among this design's timed runs.", "check_against_measurements": {"summary": "The work of adhesion was compared with published wetting, mostly read at second hand (Harding 1970, Ogino 1973, Li 1992, Gladkikh 2015, and others). Nearly all is of liquid drops, whose works were divided by 0.78, the median ratio of the liquids' measured tensions to the calculated surface energies. On 46 pairs, changes were 0.73 J/m² off, against 0.84 for predicting none, but changes of substrate alone were no better than predicting none, and Fe, Co and Ni on silica came out about 1 J/m² too low. So the least change is supported only for a change of metal. A single contact angle, fitted to all pairs, does better, at 0.60. Pairs that reacted in the laboratory were left out, though some are allowed here, such as Ti on MgO. The angle was not scored, and the height and the barrier are unchecked. Three pairs that were found later, on Y₂O₃ and BaTiO₃, were missed by 0.4 to 0.6 J/m², and leave those figures nearly as they are. Only 16 of the listed crystals were compared, so the rest are unchecked, as are films of Sb, Bi and compounds.", "properties": {"work of adhesion": {"bar": "missed, with an error in a change of 0.73 J/m² where at most 0.45 was allowed, and 73% of signs right where 80% were needed", "least_change_taken_as_resolved": "0.8 J/m²"}}, "failed": {"a work of adhesion's change between two substrates": "an error in a change of 0.68 J/m², against a bar of 0.45 and 0.60 for predicting no change"}}, "known_limit": "The work to part is the strained film's, while the metal's surface energy is the unstrained one. The contact angle, the cap on the work of adhesion and any interface energy therefore mix the two, and may be biased where the strain changes the film's area by over 5%, as it does in this cell. The size of that bias wasn't calculated.", "warnings": ["There is no Hubbard U, and no spin unless the metal is a magnet, so electrons that pass to the oxide's cations are poorly described."], "work_of_adhesion_J_per_m2": 0.44, "work_to_part_J_per_m2": 0.44, "work_to_part_before_sides_relax_J_per_m2": 0.53, "work_to_part_by_PET_MAD_J_per_m2": 0.28, "given_back_as_sides_relax_J_per_m2": {"film": 0.04, "ceramic": 0.05}, "contact_angle_degrees": 104, "metal_surface_energy_J_per_m2": 0.58, "ceramic_surface_energy_mean_of_both_faces_J_per_m2": 0.75, "first_layer_above_highest_ceramic_atom_angstrom": 1.98, "first_layer_to_nearest_ceramic_atom": {"Zn–O": {"least_angstrom": 2.1, "mean_angstrom": 3.14, "film_atoms": 17, "film_atoms_near_the_least": 3, "near_means_within_angstrom": 0.35}, "Zn–Sr": {"least_angstrom": 3.66, "mean_angstrom": 4.21, "film_atoms": 17, "film_atoms_near_the_least": 6, "near_means_within_angstrom": 0.35}, "Zn–Mo": {"least_angstrom": 3.44, "mean_angstrom": 4.29, "film_atoms": 17, "film_atoms_near_the_least": 3, "near_means_within_angstrom": 0.35}}, "in_the_top_angstrom_of_a_cell_of_the_bare_face": "2 O", "area_angstrom2": 107.5, "film_principal_strains": [0.0544, 0.0111], "angle_as_laid_between_film_shortest_in_plane_bond_and_face_shortest_repeat_degrees": 19.8, "k_mesh": [4, 2, 1], "electron_barrier_with_HSE06_edges_eV": 1.09, "ceramic_HSE06_gap_on_its_mesh_eV": 5.23, "barrier_range_over_the_middle_atoms_eV": 0.57, "barrier_definition": "The bulk's HSE06 conduction edge, lined up on the electrostatic potential at the slab's middle atoms, less the slab's r²SCAN+rVV10 Fermi level. The range is the span of those atoms' line-ups. That span is between single sites of a thin, relaxed slab, and isn't the mean's error. In 173 test designs the innermost atoms alone moved the mean by at most about 0.25 eV.", "bulk_HSE06_and_r2SCAN_edges_seconds_on_16_CPUs": 236, "crystals": ["SrMoO₄ is indexed in I41/a, with a = 5.385 Å, c = 11.894 Å, as DFT relaxed it. It started from the Crystallography Open Database's entry 4001303, which PET-MAD relaxed first."], "structure_relaxed_by_PET_MAD": {"cell_angstrom": [[0.0, 7.061, 0.0], [-15.23, 0.0, 0.0], [0.0, 0.0, 29.697]], "elements": ["O", "O", "O", "O", "O", "O", "O", "O", "Sr", "Sr", "Mo", "Mo", "Sr", "Sr", "Mo", "Mo", "O", "O", "O", "O", "O", "O", "O", "O", "O", "O", "O", "O", "O", "O", "O", "O", "Mo", "Mo", "Sr", "Sr", "Sr", "Sr", "Mo", "Mo", "O", "O", "O", "O", "O", "O", "O", "O", "O", "O", "O", "O", "O", "O", "O", "O", "Sr", "Sr", "Mo", "Mo", "Sr", "Sr", "Mo", "Mo", "O", "O", "O", "O", "O", "O", "O", "O", "Zn", "Zn", "Zn", "Zn", "Zn", "Zn", "Zn", "Zn", "Zn", "Zn", "Zn", "Zn", "Zn", "Zn", "Zn", "Zn", "Zn", "Zn", "Zn", "Zn", "Zn", "Zn", "Zn", "Zn", "Zn", "Zn", "Zn", "Zn", "Zn", "Zn", "Zn", "Zn", "Zn", "Zn", "Zn", "Zn", "Zn", "Zn", "Zn", "Zn", "Zn", "Zn", "Zn", "Zn", "Zn", "Zn", "Zn", "Zn", "Zn", "Zn", "Zn", "Zn", "Zn", "Zn", "Zn", "Zn", "Zn", "Zn", "Zn", "Zn", "Zn", "Zn", "Zn", "Zn", "Zn", "Zn", "Zn", "Zn"], "positions_angstrom": [[-1.672, 6.29, 5.5], [-9.287, 6.29, 5.5], [-1.371, 2.441, 6.338], [-8.986, 2.441, 6.338], [-7.15, 4.608, 6.568], [-14.765, 4.608, 6.568], [-6.095, 1.98, 6.823], [-13.71, 1.98, 6.823], [-3.707, 2.868, 7.239], [-11.322, 2.868, 7.239], [-1.956, 6.493, 7.163], [-9.571, 6.493, 7.163], [-5.834, 6.58, 7.258], [-13.449, 6.58, 7.258], [-15.159, 3.004, 7.159], [-7.544, 3.004, 7.159], [-3.451, 0.44, 7.301], [-11.066, 0.44, 7.301], [-2.409, 4.9, 7.852], [-10.024, 4.9, 7.852], [-0.489, 0.089, 7.988], [-8.104, 0.089, 7.988], [-5.3, 4.401, 8.649], [-12.916, 4.401, 8.649], [-0.297, 3.024, 8.914], [-7.912, 3.024, 8.914], [-5.249, 0.282, 9.538], [-12.864, 0.282, 9.538], [-3.442, 2.499, 9.692], [-11.057, 2.499, 9.692], [-2.374, 6.943, 10.152], [-9.989, 6.943, 10.152], [-5.711, 4.433, 10.372], [-13.326, 4.433, 10.372], [0.0, 0.902, 10.372], [-7.615, 0.902, 10.372], [-1.904, 4.433, 10.372], [-9.519, 4.433, 10.372], [-3.808, 0.902, 10.372], [-11.423, 0.902, 10.372], [-7.13, 5.461, 10.658], [-14.748, 5.459, 10.661], [-6.068, 2.847, 11.1], [-13.694, 2.849, 11.103], [-4.269, 5.041, 11.229], [-11.9, 5.042, 11.244], [-1.54, 2.344, 11.888], [-9.192, 2.324, 11.856], [-4.188, 0.93, 12.115], [-11.819, 0.928, 12.113], [-1.395, 5.21, 12.842], [-9.035, 5.262, 12.768], [-7.108, 0.405, 12.944], [-14.734, 0.434, 12.937], [-6.089, 4.877, 13.482], [-13.719, 4.906, 13.542], [-3.726, 5.807, 13.531], [-11.32, 5.86, 13.552], [-1.969, 2.302, 13.605], [-9.574, 2.362, 13.592], [-5.788, 2.424, 13.577], [-13.361, 2.461, 13.55], [-15.184, 5.92, 13.617], [-7.567, 5.873, 13.574], [-3.417, 3.307, 13.914], [-11.033, 3.375, 13.894], [-2.307, 0.671, 14.145], [-9.925, 0.753, 14.206], [-0.551, 2.854, 14.555], [-8.137, 2.978, 14.409], [-7.891, 6.046, 15.292], [-0.252, 6.138, 15.336], [-7.888, 8.356, 17.316], [-6.947, 5.785, 17.089], [-6.095, 10.384, 17.266], [-10.584, 8.675, 17.189], [-9.817, 6.186, 17.276], [-8.86, 10.765, 17.272], [-13.254, 9.106, 17.236], [-12.419, 6.614, 17.248], [-11.477, 11.182, 17.122], [-15.913, 9.688, 16.69], [-15.086, 7.211, 17.051], [-14.098, 11.572, 17.311], [-18.672, 9.955, 17.165], [-17.816, 7.482, 17.226], [-16.981, 4.918, 17.32], [-20.469, 7.922, 17.201], [-19.566, 5.427, 17.23], [-9.096, 9.26, 19.612], [-8.181, 6.759, 19.433], [-7.288, 11.356, 19.499], [-11.775, 9.707, 19.505], [-10.89, 7.209, 19.576], [-9.992, 11.755, 19.598], [-14.471, 10.085, 19.568], [-13.573, 7.617, 19.546], [-12.642, 5.134, 19.57], [-17.123, 10.5, 19.588], [-16.232, 8.05, 19.416], [-15.351, 5.552, 19.412], [-19.801, 10.971, 19.522], [-18.913, 8.473, 19.539], [-18.034, 5.966, 19.594], [-6.36, 8.882, 19.593], [-20.709, 6.4, 19.537], [-7.915, 8.3, 21.826], [-7.019, 5.808, 21.826], [-6.123, 10.377, 21.826], [-10.603, 8.716, 21.826], [-9.707, 6.224, 21.826], [-8.811, 10.793, 21.826], [-13.29, 9.131, 21.826], [-12.394, 6.639, 21.826], [-11.498, 11.208, 21.826], [-15.978, 9.547, 21.826], [-15.082, 7.054, 21.826], [-14.186, 11.623, 21.826], [-18.666, 9.962, 21.826], [-17.77, 7.47, 21.826], [-16.874, 4.978, 21.826], [-20.457, 7.885, 21.826], [-19.562, 5.393, 21.826], [-9.109, 9.27, 24.197], [-8.214, 6.777, 24.197], [-7.318, 11.346, 24.197], [-11.797, 9.685, 24.197], [-10.901, 7.193, 24.197], [-10.005, 11.762, 24.197], [-14.485, 10.1, 24.197], [-13.589, 7.608, 24.197], [-12.693, 5.116, 24.197], [-17.172, 10.516, 24.197], [-16.276, 8.024, 24.197], [-15.381, 5.531, 24.197], [-19.86, 10.931, 24.197], [-18.964, 8.439, 24.197], [-18.068, 5.947, 24.197], [-6.422, 8.854, 24.197], [-20.756, 6.362, 24.197]]}, "structure_relaxed_by_DFT": {"cell_angstrom": [[0.0, 7.061, 0.0], [-15.23, 0.0, 0.0], [0.0, 0.0, 29.697]], "elements": ["O", "O", "O", "O", "O", "O", "O", "O", "Sr", "Sr", "Mo", "Mo", "Sr", "Sr", "Mo", "Mo", "O", "O", "O", "O", "O", "O", "O", "O", "O", "O", "O", "O", "O", "O", "O", "O", "Mo", "Mo", "Sr", "Sr", "Sr", "Sr", "Mo", "Mo", "O", "O", "O", "O", "O", "O", "O", "O", "O", "O", "O", "O", "O", "O", "O", "O", "Sr", "Sr", "Mo", "Mo", "Sr", "Sr", "Mo", "Mo", "O", "O", "O", "O", "O", "O", "O", "O", "Zn", "Zn", "Zn", "Zn", "Zn", "Zn", "Zn", "Zn", "Zn", "Zn", "Zn", "Zn", "Zn", "Zn", "Zn", "Zn", "Zn", "Zn", "Zn", "Zn", "Zn", "Zn", "Zn", "Zn", "Zn", "Zn", "Zn", "Zn", "Zn", "Zn", "Zn", "Zn", "Zn", "Zn", "Zn", "Zn", "Zn", "Zn", "Zn", "Zn", "Zn", "Zn", "Zn", "Zn", "Zn", "Zn", "Zn", "Zn", "Zn", "Zn", "Zn", "Zn", "Zn", "Zn", "Zn", "Zn", "Zn", "Zn", "Zn", "Zn", "Zn", "Zn", "Zn", "Zn", "Zn", "Zn", "Zn", "Zn"], "positions_angstrom": [[-1.672, 6.29, 5.5], [-9.287, 6.29, 5.5], [-1.371, 2.441, 6.338], [-8.986, 2.441, 6.338], [-7.15, 4.608, 6.568], [-14.765, 4.608, 6.568], [-6.095, 1.98, 6.823], [-13.71, 1.98, 6.823], [-3.707, 2.868, 7.239], [-11.322, 2.868, 7.239], [-1.956, 6.493, 7.163], [-9.571, 6.493, 7.163], [-5.834, 6.58, 7.258], [-13.449, 6.58, 7.258], [-15.159, 3.004, 7.159], [-7.544, 3.004, 7.159], [-3.451, 0.44, 7.301], [-11.066, 0.44, 7.301], [-2.409, 4.9, 7.852], [-10.024, 4.9, 7.852], [-0.489, 0.089, 7.988], [-8.104, 0.089, 7.988], [-5.3, 4.401, 8.649], [-12.916, 4.401, 8.649], [-0.297, 3.024, 8.914], [-7.912, 3.024, 8.914], [-5.249, 0.282, 9.538], [-12.864, 0.282, 9.538], [-3.442, 2.499, 9.692], [-11.057, 2.499, 9.692], [-2.374, 6.943, 10.152], [-9.989, 6.943, 10.152], [-5.711, 4.433, 10.372], [-13.326, 4.433, 10.372], [0.0, 0.902, 10.372], [-7.615, 0.902, 10.372], [-1.904, 4.433, 10.372], [-9.519, 4.433, 10.372], [-3.808, 0.902, 10.372], [-11.423, 0.902, 10.372], [-7.14, 5.459, 10.617], [-14.757, 5.457, 10.626], [-6.057, 2.841, 11.075], [-13.678, 2.846, 11.086], [-4.272, 5.06, 11.207], [-11.902, 5.063, 11.222], [-1.537, 2.343, 11.848], [-9.194, 2.316, 11.793], [-4.187, 0.94, 12.101], [-11.816, 0.934, 12.102], [-1.418, 5.223, 12.783], [-9.053, 5.266, 12.716], [-7.086, 0.41, 12.857], [-14.715, 0.44, 12.832], [-6.086, 4.851, 13.354], [-13.719, 4.889, 13.444], [-3.724, 5.792, 13.567], [-11.316, 5.834, 13.578], [-1.972, 2.306, 13.573], [-9.576, 2.346, 13.537], [-5.794, 2.418, 13.605], [-13.387, 2.45, 13.595], [-15.174, 5.925, 13.521], [-7.551, 5.869, 13.483], [-3.419, 3.314, 13.879], [-11.035, 3.355, 13.841], [-2.323, 0.682, 14.118], [-9.898, 0.732, 14.141], [-0.567, 2.841, 14.532], [-8.152, 2.968, 14.356], [-7.799, 6.041, 15.191], [-0.2, 6.2, 15.216], [-7.918, 8.337, 17.309], [-7.009, 5.8, 17.117], [-6.122, 10.386, 17.262], [-10.596, 8.697, 17.22], [-9.776, 6.206, 17.316], [-8.851, 10.774, 17.258], [-13.288, 9.118, 17.235], [-12.402, 6.635, 17.236], [-11.492, 11.201, 17.182], [-15.945, 9.637, 16.761], [-15.077, 7.131, 17.084], [-14.15, 11.593, 17.303], [-18.659, 9.964, 17.203], [-17.799, 7.487, 17.176], [-16.948, 4.942, 17.304], [-20.47, 7.913, 17.199], [-19.575, 5.415, 17.219], [-9.111, 9.272, 19.555], [-8.197, 6.766, 19.48], [-7.302, 11.353, 19.514], [-11.805, 9.7, 19.505], [-10.924, 7.206, 19.538], [-10.016, 11.76, 19.56], [-14.502, 10.083, 19.528], [-13.604, 7.611, 19.519], [-12.678, 5.123, 19.533], [-17.156, 10.5, 19.54], [-16.265, 8.051, 19.415], [-15.38, 5.552, 19.448], [-19.829, 10.95, 19.507], [-18.94, 8.45, 19.497], [-18.062, 5.962, 19.537], [-6.39, 8.865, 19.542], [-20.735, 6.38, 19.507], [-7.91, 8.305, 21.76], [-7.014, 5.813, 21.76], [-6.118, 10.382, 21.76], [-10.597, 8.72, 21.76], [-9.702, 6.228, 21.76], [-8.806, 10.797, 21.76], [-13.285, 9.136, 21.76], [-12.389, 6.643, 21.76], [-11.493, 11.212, 21.76], [-15.973, 9.551, 21.76], [-15.077, 7.059, 21.76], [-14.181, 11.628, 21.76], [-18.66, 9.966, 21.76], [-17.764, 7.474, 21.76], [-16.869, 4.982, 21.76], [-20.452, 7.89, 21.76], [-19.556, 5.397, 21.76], [-9.104, 9.274, 24.131], [-8.208, 6.782, 24.131], [-7.312, 11.351, 24.131], [-11.792, 9.689, 24.131], [-10.896, 7.197, 24.131], [-10.0, 11.766, 24.131], [-14.48, 10.105, 24.131], [-13.584, 7.613, 24.131], [-12.688, 5.12, 24.131], [-17.167, 10.52, 24.131], [-16.271, 8.028, 24.131], [-15.375, 5.536, 24.131], [-19.855, 10.936, 24.131], [-18.959, 8.443, 24.131], [-18.063, 5.951, 24.131], [-6.416, 8.859, 24.131], [-20.751, 6.366, 24.131]]}, "run_times": ["search of a film's placings with PET-MAD (140 atoms): 145 s on 16 vCPUs (Intel Xeon).", "r²SCAN+rVV10 relaxation of a slab, 5 runs (68 to 140 atoms): 61 to 560 s each on 16 vCPUs (AMD EPYC, Intel Xeon).", "r²SCAN+rVV10 levels of a slab (140 atoms): 118 s on 16 vCPUs (AMD EPYC)."]}